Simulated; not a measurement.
{"formula": "Rb2CeAcSe4", "space_group": "P2/m", "property": "refractive index and optical absorption", "method": {"name": "r²SCAN+rVV10 by independent particles, moved to HSE06's gap, without excitons, local fields, phonons or spin–orbit coupling", "program": "dft", "known_error": "We have no test on magnets, and in our tests on 54 other crystals with direct gaps over 1.2 eV, it missed the refractive index measured below the gap by 3% on average."}, "notes": ["Spin–orbit coupling, which is left out, splits a partly filled f shell, and may change the gap and this spectrum markedly.", "The onsets share the error of HSE06's gap. We have no test on such magnets, and in our tests on 44 magnetic insulators of 3d metals HSE06 missed the measured gap by 0.7 eV on average.", "The remaining notes are on the crystal's structure and ground state.", "r²SCAN leaves the 4f electron of trivalent Ce at the Fermi level, which can make an insulator a metal. A partly filled 4f shell has several states in r²SCAN, and a calculation can end in one that is up to 0.1 eV per atom above the lowest.", "r²SCAN+rVV10 can choose the wrong magnetic order, or give one to a crystal that really has none."], "caution": "Some of these results are doubtful; see the notes after them.", "structure": {"cell": {"a": 7.775, "b": 4.487, "c": 8.308, "beta": 108.19}, "sites": [["Rb", "1a", 0, 0, 0], ["Rb", "1e", 0.5, 0.5, 0], ["Ce", "1f", 0, 0.5, 0.5], ["Ac", "1g", 0.5, 0, 0.5], ["Se", "2m", 0.2262, 0, 0.7045], ["Se", "2n", 0.2544, 0.5, 0.2907]], "relaxed_in": "r²SCAN+rVV10", "starting_structure": "a calculated one from the Alexandria database"}, "values": {"refractive_index_at_long_wavelengths": 2.03, "electronic_permittivity": 4.1, "refractive_index_at_589_nm": 2.08, "refractive_index_at_589_nm_by_polarisation": {"perpendicular to the ab plane": 2.02, "along b": 2.12, "along a": 2.12}, "birefringence_at_long_wavelengths": 0.085, "birefringence_at_589_nm": 0.099, "abbe_number": 24, "onset_of_direct_absorption_at_1_per_μm_eV": 4.76, "onset_above_band_gap_eV": 1.64, "onset_of_direct_absorption_at_10_per_μm_eV": 4.95, "direct_absorption_at_589_nm_per_μm": 0, "efficiency_of_an_ideal_solar_cell_0.5_μm_thick_by_direct_absorption_percent": 0.9}, "ground_state": {"method": "r²SCAN+rVV10", "program": "dft", "energy_above_hull_meV_per_atom": 6, "magnetic_order": "antiferromagnetic", "kind_of_order_is_decided_in_this_method": false}, "notes_on_the_results": {"notes": ["Every transition is moved up by 2.07 eV, which makes the least direct gap 3.15 eV, as in HSE06. The band gap in HSE06 is 3.12 eV, and without phonons nothing is absorbed between the two.", "The transition across r²SCAN+rVV10's least direct gap is forbidden or nearly so: its Kane energy 2|p|²/m is under 0.01 eV. The first transition at that point whose mean Kane energy is 1 eV or more lies 2.60 eV higher.", "Direct absorption that is under 1 per μm, but can still matter in a thick piece, begins at the least direct gap of 3.15 eV.", "Some polarisation reaches 1 per μm at 3.18 eV, but from 3.91 to 4.75 eV none does, and only at 4.77 eV do they all. The first polarisation lies at 9° from a and the last nearly perpendicular to the ab plane, 73° apart. In between, the strongest absorption falls back to 0.07 per μm, at 3.30 eV.", "Up to 10 eV, the mean ε₂, smoothed by 0.1 eV, has peaks of 5.1 at 6.0 eV and 7.7 at 8.3 eV.", "Sunlight (AM1.5G) offers 1.3 mA/cm² above the band gap of 3.12 eV, of which a film 500 nm thick on a mirror, with no reflection at its front, absorbs 0.4. With only the radiative loss of a perfect absorber with that gap, a film's efficiency would be 0.9%. That is as uncertain as the absorption near the edge.", "The shift exceeds the gap that it corrects, so the strength of the absorption near the edge is uncertain. Where that absorption is strong, the index is uncertain too, even at long wavelengths. In a magnet one shift for all transitions is crude, and those within an ion's own shell, which colour many such crystals, are missing. r²SCAN+rVV10 misplaces the f levels of Ce, so the transitions from or to them are unreliable.", "A weaker band lies below the main absorption, and the onset at 1 per μm may be either's.", "The remaining notes are on the crystal's structure and ground state.", "The magnetic order is undecided, since the lowest states are too close to rank with confidence.", "The gap depends on the order: in r²SCAN+rVV10 and on the same k-points, another state, with a net moment of 1.0 μB per formula unit, has a gap that is 0.08 eV narrower.", "Beside the open 4f shell of trivalent Ce, the gap in r²SCAN+rVV10 usually opens at the 4f levels, and one of this size was typically a third of HSE06's in our tests."]}, "run_times": {"this_property": ["HSE06 single point with band energies (16 atoms, 8 k-points, bands at 5 k-points, spin-polarised): 10 min on 32 vCPUs (Intel Xeon).", "r²SCAN+rVV10 single point with independent-particle optics, 2 runs (16 atoms, 72 k-points, spin-polarised): 3.1 min (1 k-point for the optics, 75 empty bands) and 68 min (142 empty bands, k·p interpolation between the k-points) on 16 vCPUs (Intel Xeon).", "Together these used 24 vCPU-hours."]}}